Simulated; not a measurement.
{"material": "amorphous La₃₅Sc₂₆Ti₂₃Zr₁₆ oxide", "nominal_atomic_percent": {"La": 12.99, "O": 62.89, "Sc": 9.65, "Ti": 8.53, "Zr": 5.94}, "how_its_cells_were_made": "The learned potential PET-MAD-S 1.6 cooled 6 melts of about 99 atoms (starting temperature 3800 to 4300 K) at 85 to 94 K/ps, with its pressure corrected to DFT's, to 45% of their starting temperature, and then to 300 K in a few ps. VASP, in r²SCAN+rVV10 without spin, then relaxed each glass's atoms and volume at 0 K. Springs kept the hot anions from pairing. So fast a quench leaves more disorder than a real glass has, and the composition may really crystallise or unmix.", "cell": "Number 6 of 6. One cell's values scatter about the glass's.", "atoms_in_the_cell": {"La": 13, "O": 63, "Sc": 9, "Ti": 9, "Zr": 6}, "structure": {"method": "A learned potential's quench, last relaxed in r²SCAN+rVV10 by our DFT code.", "cubic_cell_side_angstrom": 11.016, "positions_angstrom": {"La": [[10.65, 7.21, 0.67], [3.7, 5.51, 8.33], [2.73, 5.63, 2.58], [5.09, 0.14, 8.86], [3.12, 7.93, 10.68], [10.19, 7.05, 5.23], [10.46, 0.55, 5.07], [4.69, 3.28, 0.54], [7.71, 4.02, 8.18], [6.7, 7.56, 2.37], [1.21, 3.73, 10.82], [1.65, 9.02, 7.27], [4.28, 3.53, 5.42]], "O": [[3.09, 1.64, 4.35], [2.71, 7.41, 8.44], [8.77, 2.29, 6.22], [7.17, 5.63, 4.07], [3.39, 5.35, 10.96], [0.21, 2.05, 3.13], [8.9, 2.31, 9.3], [4.49, 1.06, 1.93], [10.32, 7.96, 7.57], [0.6, 5.84, 9.91], [6.49, 1.91, 7.81], [6.11, 1.63, 4.77], [3.9, 1.47, 6.9], [6.57, 4.15, 6.1], [7.23, 8.15, 6.99], [8.23, 10.73, 3.89], [10.0, 2.88, 0.85], [6.17, 5.37, 1.44], [6.99, 3.97, 10.44], [6.14, 6.09, 8.26], [8.71, 8.79, 1.41], [9.95, 10.92, 10.72], [6.76, 0.85, 10.46], [6.65, 2.67, 1.76], [10.29, 4.07, 7.82], [8.74, 5.82, 1.32], [8.41, 0.77, 1.54], [2.5, 0.04, 8.53], [0.8, 5.9, 6.65], [2.46, 3.76, 7.26], [6.37, 10.05, 1.54], [6.69, 7.3, 10.78], [0.52, 5.12, 1.79], [2.62, 3.22, 1.62], [10.81, 10.41, 2.82], [5.46, 10.18, 3.92], [10.42, 4.57, 4.7], [3.91, 10.12, 0.05], [4.83, 4.16, 3.22], [0.61, 2.22, 6.28], [3.43, 9.57, 5.67], [4.45, 8.18, 2.25], [8.59, 5.76, 6.49], [10.73, 10.89, 7.97], [3.61, 2.57, 9.46], [0.91, 2.05, 9.15], [8.29, 8.22, 4.23], [5.12, 8.73, 8.94], [8.42, 3.46, 3.32], [2.93, 10.17, 3.02], [1.34, 0.86, 0.69], [2.56, 7.53, 4.16], [2.08, 4.38, 4.6], [1.05, 9.0, 10.04], [10.55, 7.84, 3.04], [8.78, 5.99, 9.54], [5.64, 7.79, 4.74], [8.43, 10.7, 6.44], [5.89, 10.72, 6.55], [0.36, 9.34, 5.19], [4.49, 5.77, 6.16], [1.71, 7.7, 1.55], [7.87, 9.3, 9.36]], "Sc": [[10.48, 0.9, 1.47], [6.75, 0.77, 2.81], [10.31, 2.05, 7.92], [7.93, 10.27, 0.14], [8.45, 4.1, 5.21], [7.02, 9.46, 5.33], [1.29, 8.92, 3.22], [9.17, 9.57, 7.9], [2.47, 1.43, 2.49]], "Ti": [[6.62, 7.87, 8.87], [7.14, 1.22, 6.34], [7.59, 5.71, 10.98], [0.97, 4.14, 5.96], [9.28, 9.31, 3.03], [2.56, 2.0, 8.09], [6.6, 4.3, 2.83], [4.49, 10.22, 1.71], [4.05, 8.55, 4.15]], "Zr": [[10.49, 5.99, 8.3], [6.42, 6.31, 6.07], [0.83, 10.95, 9.93], [8.06, 2.27, 0.09], [4.29, 0.3, 5.19], [10.34, 3.8, 2.73]]}}, "density": {"method": "The volume that VASP's r²SCAN+rVV10 gave after the learned potential's quench.", "known_error": "It was 4% from the measured density (root mean square) in 45 oxide glasses and dense films.", "g_per_cm3": 5.21}, "thermal_conductivity": {"method": "Calculated by the harmonic theory of Allen and Feldman, in r²SCAN+rVV10 without spin, by our plane-wave PAW DFT code. That relaxed the cell's atoms again at its volume, to 0.003 eV/Å, and found its force constants by perturbation theory, at 500 eV and Γ. They were interpolated to 4×4×4 wavevectors, with the long-ranged forces of the Born charges. A mode's diffusivity sums its couplings to the others by the heat flux, and we gave that sum's delta function a Gaussian's standard deviation of 1.1 meV, which is four spacings of the lower half of the modes. The modes have Bose–Einstein statistics, and the structure is frozen at every temperature. Anharmonicity, the long free paths of sound waves, any electrons' heat and a film's interfaces are left out.", "known_error": "It usually reads low, and it failed its check on films. For about 55 bulk oxide glasses at room temperature, it gave a median 0.8 of the measured value, and 0.65 to 1.1 for eight in ten. About a quarter of those were measured as diffusivities, which we multiplied by our own heat capacities. For 19 oxide and nitride films the median was 0.8 too, but that range was 0.5 to 1.6, and it predicted the changes between one laboratory's films no better than assuming none. In–Zn and In–Ga–Zn oxides read 0.45 to 0.75, and no oxide of Hf or Zr could be checked. Other temperatures are nearly unchecked, and the cold values can be much lower still, as Si₃N₄'s was at 100 K.", "at_300_k_w_per_m_k": 0.887, "along_x_y_and_z_at_300_k_w_per_m_k": [0.86, 0.896, 0.906], "by_temperature_w_per_m_k": {"100 K": 0.429, "150 K": 0.608, "200 K": 0.736, "250 K": 0.825, "300 K": 0.887, "400 K": 0.963, "500 K": 1.0, "600 K": 1.03}}, "dielectric_response": {"method": "Perturbation theory in r²SCAN+rVV10 by our DFT code, on a shifted 2×2×2 mesh, with the ions' part from the harmonic modes at Γ. One soft mode can dominate that part in a cell.", "known_error": "These weren't themselves checked against measurements. In 356 oxide cells both constants were a median 2% above those of a method in VASP, whose static constant erred by about 25% against measured oxides. That one was 1.6 to 1.8 times too high for five of nine films with much La or Zr, and only 0.4 to 0.6 of the four highest measured constants, those of Nb₂O₅, SrTa₂O₆, LaLuO₃ and a bismuth borate.", "electronic_dielectric_constant": 4.55, "static_dielectric_constant": 23.9, "mean_born_charges_e": {"La": 4.28, "O": -2.55, "Sc": 3.81, "Ti": 4.48, "Zr": 5.02}}, "run_times": ["r²SCAN+rVV10 relaxation, perturbation theory with a field and Allen–Feldman sums in our DFT code (100 atoms): 606 s on 16 vCPUs (AMD EPYC)."]}